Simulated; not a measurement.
{"formula": "Rb2BaPaS4", "space_group": "P2/m", "property": "refractive index and optical absorption", "method": {"name": "r²SCAN+rVV10 by independent particles, moved to HSE06's gap, without excitons, local fields, phonons or spin–orbit coupling", "program": "dft", "known_error": "We have no test on magnets, and in our tests on 54 other crystals with direct gaps over 1.2 eV, it missed the refractive index measured below the gap by 3% on average."}, "notes": ["Spin–orbit coupling, which is left out, splits a partly filled f shell, and may change the gap and this spectrum markedly.", "The onsets share the error of HSE06's gap. We have no test on such magnets, and in our tests on four magnetic dioxides of actinides HSE06 missed the measured gap by 0.3 eV on average.", "Coordinates of k are in the reciprocal axes of the conventional cell.", "The remaining notes are on the crystal's structure and ground state.", "Few compounds of Pa have been made, so a missing competing phase is likelier than usual.", "A partly filled 5f shell has several states in r²SCAN, and a calculation can end in one that is up to 0.1 eV per atom above the lowest, with another gap and another ranking of the magnetic orders.", "r²SCAN puts the filled 5f levels of protactinium too high and the empty ones too low, so the real gap may be much wider than r²SCAN's.", "With spin–orbit coupling a gap in r²SCAN+rVV10 is usually too narrow, so it needn't be nearer the real one than the gap without.", "r²SCAN+rVV10 can choose the wrong magnetic order, or give one to a crystal that really has none."], "caution": "Some of these results are doubtful; see the notes after them.", "structure": {"cell": {"a": 7.657, "b": 4.302, "c": 7.975, "beta": 108.22}, "sites": [["Rb", "1a", 0, 0, 0], ["Rb", "1e", 0.5, 0.5, 0], ["Ba", "1f", 0, 0.5, 0.5], ["Pa", "1g", 0.5, 0, 0.5], ["S", "2m", 0.275, 0, 0.7034], ["S", "2n", 0.2944, 0.5, 0.3028]], "relaxed_in": "r²SCAN+rVV10", "starting_structure": "a calculated one from the Alexandria database"}, "values": {"refractive_index_at_long_wavelengths": 2.04, "electronic_permittivity": 4.14, "refractive_index_at_589_nm": 2.18, "refractive_index_at_589_nm_by_polarisation": {"nearly perpendicular to the ab plane": 2.06, "along b": 2.16, "at 8° from a": 2.3}, "birefringence_at_long_wavelengths": 0.117, "birefringence_at_589_nm": 0.246, "abbe_number": null, "onset_of_direct_absorption_at_1_per_μm_eV": 2.14, "onset_above_band_gap_eV": 0.15, "onset_of_direct_absorption_at_10_per_μm_eV": 4.7, "direct_absorption_at_589_nm_per_μm": 0, "efficiency_of_an_ideal_solar_cell_0.5_μm_thick_by_direct_absorption_percent": 13.7}, "ground_state": {"method": "r²SCAN+rVV10", "program": "dft", "energy_above_hull_meV_per_atom": 16, "magnetic_order": "ferromagnetic", "kind_of_order_is_decided_in_this_method": false}, "notes_on_the_results": {"notes": ["Every transition is moved up by 1.39 eV, which makes the least direct gap 2.11 eV, as in HSE06. The band gap in HSE06 is 1.98 eV, and without phonons nothing is absorbed between the two.", "The transition across r²SCAN+rVV10's least direct gap, at the zone-boundary point k = (0, 0.5, 0.5), is forbidden or nearly so: its Kane energy 2|p|²/m is under 0.01 eV. No transition at that point up to 3.0 eV higher has a mean Kane energy of 1 eV.", "Some polarisation reaches 1 per μm at 2.12 eV, and each has done so by 2.90 eV. But they don't all reach it at once until 4.20 eV.", "Up to 9 eV, the mean ε₂, smoothed by 0.1 eV, has peaks of 0.36 at 2.5 eV, 4.9 at 5.4 eV and 4.8 at 6.4 eV.", "The mean index rises by 0.0087 from 656 to 486 nm, for an Abbe number of 135.8, which doesn't count, since the crystal absorbs at or near those wavelengths.", "Sunlight (AM1.5G) offers 15.0 mA/cm² above the band gap of 1.98 eV, of which a film 500 nm thick on a mirror, with no reflection at its front, absorbs 8.9 by direct transitions. With only the radiative loss of a perfect absorber with that gap, a film's efficiency would be 13.7%. That is as uncertain as the absorption near the edge.", "The shift exceeds the gap that it corrects, so the strength of the absorption near the edge is uncertain. Where that absorption is strong, the index is uncertain too, even at long wavelengths. In a magnet one shift for all transitions is crude, and those within an ion's own shell, which colour many such crystals, are missing. With Pa, spin–orbit coupling could lower the edge by anything from almost nothing to about 1.2 eV, and no value from this spectrum is corrected for that. If p, d or f levels of Pa form a band edge, spin–orbit coupling mixes them, which can brighten a weak or forbidden transition, though not one that parity forbids, and can shrink the spread between polarisations. r²SCAN+rVV10 misplaces the f levels of Pa, so the transitions from or to them are unreliable.", "The remaining notes are on the crystal's structure and ground state.", "The ground state's moments on protactinium are the spins alone, without the orbital moments that spin–orbit coupling brings. The real moments on protactinium, and their order, may be quite different, or they may vanish.", "The magnetic order is undecided, since the lowest states are too close to rank with confidence.", "The magnetic order is in doubt, since the runs that ranked the orders may have filled the orbitals differently."]}, "run_times": {"this_property": ["HSE06 single point with band energies, 2 runs (8 atoms, 45 k-points, bands at 9 k-points, spin-polarised): 5.1 to 10 min each on 16 vCPUs (Intel Xeon).", "PBEsol+U single point, 3 runs (8 atoms, 12 k-points, spin-polarised): 18 to 44 s each on 4 vCPUs (Intel Xeon), summing to 85 s.", "PBEsol+U search for the lowest filling of the orbitals (8 atoms, 12 k-points, spin-polarised, light settings): 90 s on 4 vCPUs (Intel Xeon).", "r²SCAN+rVV10 single point with independent-particle optics, 2 runs (8 atoms, 144 k-points, spin-polarised): 67 s (1 k-point for the optics, 31 empty bands) and 3.0 min (61 empty bands, k·p interpolation between the k-points) on 16 vCPUs (Intel Xeon).", "Together these used 5.3 vCPU-hours."]}}